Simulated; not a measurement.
{"formula": "CdFe2O4", "space_group": "Fd-3m", "property": "band gap", "method": {"name": "HSE06, without phonons or spin–orbit coupling", "program": "dft", "known_error": "In our tests on 44 magnetic insulators of 3d metals, HSE06 missed the measured gap, mostly an edge of absorption, by 0.7 eV on average, and was usually too wide."}, "notes": ["Whether the gap is direct is judged in the zone of the magnetic cell, which is twice as large as the crystal's primitive cell and folds its bands.", "Excitations within a partly filled d shell can absorb light far below this gap.", "The remaining notes are on the crystal's structure and ground state.", "r²SCAN+U can choose the wrong magnetic order, or give one to a crystal that really has none."], "caution": "The crystal's structure or ground state is in some doubt; see the notes after the results.", "values": {"band_gap_eV": 3.39, "gap_type": "indirect", "least_direct_gap_eV": 3.45, "sizes_of_the_largest_moments_within_atomic_spheres_μB": {"Fe": 4.07}}, "measured": ["Measured: band gap 2.3 eV (n-type).", "Measured: band gap 2.3 eV.", "Measured on CdFe2O4 (alloy, Fd-3m): smallest direct gap 2.1 eV (film, 130 nm, optical absorption)."], "structure": {"origin_choice": 2, "cell": {"a": 8.733}, "sites": [["Cd", "8a", 0.125, 0.125, 0.125], ["Fe", "16d", 0.5, 0.5, 0.5], ["O", "32e", 0.2673, 0.2673, 0.2673]], "relaxed_in": "r²SCAN+U (U = 2.5 eV on Fe)", "starting_structure": "a calculated one from the Materials Project"}, "ground_state": {"method": "r²SCAN+U", "program": "dft", "energy_above_hull_meV_per_atom": 15, "band_gap_eV": 2.4, "magnetic_order": "antiferromagnetic"}, "notes_on_the_results": {"notes": ["The remaining notes are on the crystal's structure and ground state.", "In its magnetic order, a distortion strains the crystal by up to 0.5%, which is averaged out in the structure that is given."]}, "run_times": {"this_property": ["HSE06 single point with band energies (28 atoms, 32 k-points, bands at 3 k-points, spin-polarised): 4.1 min on 16 vCPUs (AMD EPYC)."]}}